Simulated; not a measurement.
{"formula": "YSbF8", "space_group": "P2_1/m", "property": "Seebeck coefficient against doping and temperature", "of": {"carriers": "holes"}, "method": {"name": "Boltzmann equation at a constant relaxation time, on HSE06's bands with spin–orbit coupling, as our own script fitted them to its levels and r²SCAN's", "program": "The DFT code and BoltzTraP2 26.3.1", "known_error": "In our only tests with gaps over 1 eV in r²SCAN, on three oxides and TiCoSb, whose gaps reach 2.2 eV, it fell short of all 14 measured coefficients, typically by a third."}, "notes": ["BoltzTraP2 interpolated the bands from 90 k-points that symmetry leaves distinct, and misses further points near the edges by about 1 meV.", "Each mass is that of one parabolic band with as many holes and the same conductivity or Seebeck coefficient.", "While one sign of carrier conducts, the coefficient depends on how the relaxation time changes with energy, and not on its length. The second set of values has scattering in proportion to the density of states, which in doped crystals missed measurements by more, nearly always falling short, and sometimes had the wrong sign.", "Doping only moves the Fermi level in the static crystal's bands, which is crude at 10²¹ per cm³. Phonon drag and polarons are left out, and whether the crystal can be so doped or so heated isn't calculated.", "The remaining notes are on the crystal's structure and ground state.", "The gap of a halide in r²SCAN is typically 25 to 35% too narrow, by our tests."], "caution": "Some of these results are doubtful; see the notes after them.", "structure": {"cell": {"a": 6.247, "b": 6.484, "c": 6.937, "beta": 105.78}, "sites": [["Y", "2e", 0.0824, 0.25, 0.4239], ["Sb", "2e", 0.698, 0.25, 0.8095], ["F", "2e", 0.459, 0.25, 0.9197], ["F", "2e", 0.4968, 0.25, 0.5494], ["F", "2e", 0.887, 0.25, 0.0783], ["F", "2e", 0.9689, 0.25, 0.733], ["F", "4f", 0.1949, 0.5294, 0.5999], ["F", "4f", 0.2749, 0.0414, 0.2087]], "relaxed_in": "r²SCAN", "starting_structure": "a guess, made by putting other elements into another crystal's structure, and relaxing or resizing it with learned potentials"}, "values": {"net_doping_per_cm3": [1e+18, 1e+19, 1e+20, 1e+21], "seebeck_coefficient_microvolt_per_K": {"300 K": [792, 593, 395, 198], "600 K": [822, 624, 425, 224], "900 K": [836, 638, 439, 237]}, "seebeck_coefficient_with_scattering_by_density_of_states_microvolt_per_K": {"300 K": [764, 565, 367, 174], "600 K": [815, 617, 418, 218], "900 K": [836, 639, 440, 240]}, "seebeck_coefficient_by_axis_microvolt_per_K": {"best conducting": {"300 K": [766, 567, 369, 167], "600 K": [797, 598, 400, 197], "900 K": [812, 614, 415, 261]}, "second": {"300 K": [855, 657, 458, 259], "600 K": [856, 658, 459, 256], "900 K": [860, 662, 463, 212]}, "third": {"300 K": [759, 561, 363, 168], "600 K": [808, 610, 412, 212], "900 K": [859, 661, 463, 267]}}, "conductivity_over_relaxation_time_1e18_per_ohm_m_s": {"300 K": [0.0016, 0.016, 0.16, 1.5], "600 K": [0.00098, 0.0098, 0.097, 0.91], "900 K": [0.00069, 0.0069, 0.068, 0.64]}, "conductivity_over_relaxation_time_by_axis_1e18_per_ohm_m_s": {"best conducting": {"300 K": [0.0034, 0.034, 0.34, 2.9], "600 K": [0.0016, 0.016, 0.16, 1.5], "900 K": [0.001, 0.01, 0.1, 0.98]}, "second": {"300 K": [0.0014, 0.014, 0.14, 1.5], "600 K": [0.0013, 0.013, 0.13, 1.2], "900 K": [0.001, 0.01, 0.1, 0.93]}, "third": {"300 K": [6.8e-05, 0.00068, 0.0066, 0.056], "600 K": [3.3e-05, 0.00033, 0.0033, 0.03], "900 K": [2.4e-05, 0.00024, 0.0023, 0.022]}}, "fermi_level_below_the_valence_band_top_eV": {"300 K": [-0.19, -0.13, -0.07, -0.01], "600 K": [-0.43, -0.31, -0.19, -0.07], "900 K": [-0.67, -0.5, -0.32, -0.13]}, "conductivity_mass_in_electron_masses": {"300 K": [17, 17, 17, 19], "600 K": [29, 29, 29, 31], "900 K": [41, 41, 41, 44]}, "seebeck_mass_in_electron_masses": {"300 K": [10, 10, 10, 9.4], "600 K": [6.4, 6.4, 6.3, 5.9], "900 K": [4.7, 4.7, 4.7, 4.4]}, "highest_power_factor_over_relaxation_time_1e10_W_per_m_K2_s": {"300 K": 5.8, "600 K": 4.5, "900 K": 3.6}, "doping_at_that_power_factor_per_cm3": {"300 K": 1e+21, "600 K": 1e+21, "900 K": 1e+21}, "seebeck_coefficient_at_that_power_factor_microvolt_per_K": {"300 K": 198, "600 K": 224, "900 K": 237}, "gap_of_these_bands_eV": 6.17}, "ground_state": {"method": "r²SCAN", "program": "dft", "energy_above_hull_meV_per_atom": 0, "magnetic_order": "none"}, "notes_on_the_results": {"notes": ["The holes are so heavy that they may hop rather than move in bands, which the calculation assumes.", "The bands are r²SCAN's, corrected by a fit to HSE06's own levels at 39 k-points. Near the edges the fit misses a point that is left out of it by about 1 meV, on average.", "The bands have a gap of 6.17 eV, against a gap of 4.78 eV in r²SCAN with spin–orbit coupling.", "Within 0.3 eV of their top, the valence bands have maxima at Γ (one valley), at the zone-boundary point k = (0.5, 0.5, −0.5) (one valley, 0.05 eV lower) and at the zone-boundary point k = (0, 0, 0.5) (one valley, 0.29 eV lower). Here k is in the reciprocal axes of the conventional cell. Valleys with a barrier of under 15 meV between them count as one.", "The values without an axis are for grains of all orientations side by side. In so low a symmetry the axes are the conductivity's principal ones, which are found anew at each doping and temperature. It can conduct under 5% as well along the third as it does at best, so the coefficient there is of little use.", "The highest power factor is sought among the dopings of 10¹⁷ to 10²¹ per cm³ that give the coefficient the carriers' own sign, and leave the Fermi level within 0.5 eV of the gap. At 300, 600 and 900 K it is still rising at one of those limits."]}, "run_times": {"this_property": ["r²SCAN+SOC single point with band energies, 3 runs (20 atoms, 36 k-points): from 8 s (bands at 9 k-points) to 57 s (bands at 70 k-points) on 16 vCPUs, summing to 82 s.", "Gaussian-process model of a hybrid's correction to the bands, 3 runs: 1 s each on 4 vCPUs (AMD EPYC), summing to 3 s.", "HSE06+SOC single point with band energies, 3 runs (20 atoms, 20 k-points, light settings): from 1.8 min (bands at 9 k-points) to 2.2 min (bands at 12 k-points) on 32 vCPUs (Intel Xeon), summing to 6.0 min.", "BoltzTraP2, band interpolation and Boltzmann transport (20 atoms, 11 bands, 90 irreducible k-points): 4 s on 4 vCPUs (AMD EPYC).", "BoltzTraP2, band interpolation and search for valleys (20 atoms, 11 bands, 90 irreducible k-points): 2 s on 4 vCPUs (AMD EPYC).", "Together these used 3.6 vCPU-hours."]}}